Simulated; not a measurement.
{"material": "amorphous SiO₂/largely crystalline HfO₂ with an oxide layer of 50% Ga and 50% Yb", "family": "dipole layers between amorphous silica and largely crystalline hafnia", "design": {"dopant": "Ga", "codopant": "Yb", "share": 50}, "added_cations_1e14_per_cm2": {"Ga": 3.63, "Yb": 3.63}, "method": "Learned potentials made this structure. NEP89 quenched the two films, and PET-MAD relaxed them, and then, with every mass set to 25 u, melted the middle of the stack at 5000 K, held it at 3200 K for 4.5 ps, cooled it to 1400 K in 9 ps and then to 100 K, and relaxed it. r²SCAN in VASP at 420 eV (PAW, Γ point, dipole correction) then relaxed it for up to 12 steps, towards 0.12 eV/Å. Atoms tagged 0 stayed where the potentials put them, and those tagged 2 moved as one body. A threshold shift is the vacuum step of a blank, which is the same stack with a layer of HfO₂, less this stack's. The learned potential is poor for open 4f shells, so it melted Lu in place of Yb, and only the DFT relaxation tells the two apart. There Yb is trivalent, with its 4f electrons held in the core, so their levels are left out of the gap. Our DFT code has no PAW file of Eu, Gd or Yb with 4f in the core, so VASP calculated these cells. The undoped ones are our DFT code's.", "check_against_measurements": "This method missed its check: for six elements, differences between mean shifts were 0.32 V off, where 0.25 was allowed and predicting no change gives 0.44. That supports a large change's direction, and not its size. The other quantities are unchecked. No measured shift was compared for Ga. No measured shift was compared for Yb.", "limits": "There is no silicon channel, gate metal or fixed charge, and the layer was put at the interface by hand. The potentials have no explicit long-range electrostatics. PET-MAD's energies favour large dipoles more than r²SCAN's do, so it probably exaggerates differences between layers. The slab's free faces can set its gap. The melt's height is fixed by an assumed volume for each oxide, which the added thickness mostly repeats.", "note": "This is one small glass. Its step scatters from glass to glass by 0.6 to 1.2 V, depending on the layer, so only the mean of many is a prediction. A state's shares are of its weight inside VASP's PAW spheres, and another division would give other shares.", "zero_of_the_shifts": "The blank only adds HfO₂ to HfO₂, which should shift nothing, yet its vacuum step lies 0.26 ± 0.05 V from that of the stack with no layer, for an unknown cause. So the zero of these shifts is unsure by about that much, and those from the blank were mostly more negative than the measured ones.", "threshold_shift_of_all_cells_V": {"mean": 0.029, "standard_error": 0.077, "cells": 128, "mean_from_the_stack_with_no_layer": 0.294}, "r2SCAN": {"vacuum_step_hafnia_less_silica_eV": -1.351, "slab_gap_eV": 4.212, "highest_filled_state_shares": {"O": 0.94, "Si": 0.0, "Hf": 0.06, "Ga": 0.0, "Yb": 0.0}, "lowest_empty_state_shares": {"O": 0.38, "Si": 0.04, "Hf": 0.21, "Ga": 0.15, "Yb": 0.22}, "threshold_shift_V": -0.22, "largest_force_left_eV_per_angstrom": 0.678, "dopants": {"Ga": {"effective_coordination_number": 4.18, "oxygen_bond_angstrom": 1.877, "share_of_its_oxygens_on_Si": 0.5, "share_of_its_oxygens_on_Hf": 0.56}, "Yb": {"effective_coordination_number": 5.08, "oxygen_bond_angstrom": 2.23, "share_of_its_oxygens_on_Si": 0.5, "share_of_its_oxygens_on_Hf": 0.55}}, "Si_O_Si_bridges": 40, "oxygens_on_one_Si": 16, "O_O_bonds": 0}, "structure_from_the_learned_potentials": {"cell_angstrom": [10.5, 10.5, 29.0], "elements": "O Si Si O O Si Si O O Si O O O O O O Si Si O O O O O Si O O O O O Si O O Si Si Si O O O O O Si O Si O O Si O Si O O O O O O Si Si Si O Si O Si O O O O O Si Si Si O O O O O O O Hf O O Hf Hf O Hf O Hf O O Hf O O O Hf O O Hf O Hf O O Hf O O O O Hf O O O Hf Hf O O O Hf O Hf O Hf O O O Hf O Hf O Hf O O O Hf O O Hf O O Hf O Hf O O O Hf O O Ga Yb O Yb Yb Ga O O O Ga Ga O O O O Yb O O O O", "tags": "01110110100100100000110011110000010110001101001101000110001101001101100012212112121121211212222111121122221221122221211121122112121112212211212211111111111111111111", "positions_angstrom": [[3.617, 1.126, 7.453], [10.3, 3.134, 14.29], [4.55, 0.985, 13.708], [8.766, 1.354, 10.495], [2.63, 7.328, 5.627], [5.616, 5.767, 12.438], [1.723, 0.834, 10.616], [6.095, 4.151, 5.864], [4.092, 6.029, 12.748], [1.507, 3.139, 6.25], [9.418, 0.23, 6.081], [1.39, 8.0, 9.794], [2.141, 4.634, 6.011], [0.182, 6.115, 6.073], [5.853, 2.989, 10.301], [10.441, 2.784, 5.917], [6.279, 2.517, 6.054], [1.749, 6.162, 6.403], [7.219, 9.412, 6.932], [8.988, 1.961, 8.004], [2.416, 10.148, 11.441], [9.17, 2.466, 13.338], [2.459, 2.173, 5.353], [8.832, 9.543, 7.033], [5.536, 1.515, 14.84], [4.375, 8.509, 11.05], [6.742, 6.124, 13.569], [1.247, 9.054, 15.26], [9.32, 8.074, 6.637], [2.61, 7.685, 8.722], [4.846, 8.746, 6.394], [6.202, 2.205, 7.653], [6.778, 5.261, 6.854], [9.511, 8.521, 12.329], [9.443, 6.507, 7.009], [0.618, 0.727, 9.479], [5.057, 1.586, 12.282], [1.699, 2.822, 7.844], [9.465, 6.393, 8.64], [7.808, 2.2, 5.602], [1.39, 7.91, 14.14], [5.934, 6.409, 10.941], [3.26, 8.761, 6.17], [1.08, 3.892, 13.509], [5.09, 1.649, 5.337], [9.194, 1.832, 6.379], [2.959, 1.623, 9.947], [3.463, 9.178, 12.196], [9.324, 9.931, 8.532], [0.707, 5.779, 10.843], [3.969, 6.852, 9.036], [2.619, 8.9, 7.648], [6.53, 4.688, 8.354], [0.539, 2.066, 15.251], [5.013, 3.066, 11.678], [3.077, 2.262, 8.48], [6.088, 8.315, 7.3], [6.265, 6.781, 6.809], [0.023, 6.938, 9.943], [1.005, 1.778, 11.762], [3.602, 1.123, 5.823], [3.436, 3.592, 11.828], [8.343, 5.433, 6.51], [1.749, 6.509, 8.01], [4.348, 9.906, 13.342], [9.475, 7.843, 10.85], [5.746, 3.326, 8.731], [9.514, 0.909, 9.152], [5.138, 7.496, 10.027], [5.972, 8.356, 8.932], [3.092, 10.142, 5.32], [4.138, 3.494, 8.581], [9.403, 9.8, 19.744], [0.223, 7.959, 21.657], [0.272, 9.71, 23.611], [6.714, 9.931, 20.051], [1.638, 9.709, 22.136], [5.909, 4.111, 12.589], [6.541, 2.431, 19.89], [6.887, 2.702, 22.155], [10.38, 8.006, 19.64], [5.476, 0.957, 21.666], [7.749, 3.134, 18.54], [9.462, 2.992, 19.729], [9.478, 4.453, 23.247], [3.39, 0.244, 16.485], [8.331, 9.706, 23.677], [0.176, 4.616, 19.53], [6.266, 8.069, 17.978], [7.998, 4.452, 21.868], [1.489, 6.35, 20.03], [6.887, 6.203, 22.155], [3.074, 9.707, 23.671], [8.332, 6.206, 23.677], [1.638, 2.708, 22.134], [0.936, 7.52, 17.81], [2.874, 7.789, 19.076], [6.899, 3.106, 16.697], [1.62, 6.408, 14.717], [6.89, 9.704, 22.15], [1.542, 9.212, 19.905], [3.765, 7.573, 17.212], [5.517, 2.702, 23.627], [5.471, 4.452, 21.668], [1.637, 6.209, 22.136], [2.753, 7.959, 21.852], [9.466, 4.304, 15.059], [8.001, 7.954, 21.863], [9.477, 7.955, 23.246], [3.195, 4.106, 18.95], [9.343, 4.804, 17.805], [5.472, 7.948, 21.668], [8.331, 2.702, 23.68], [9.479, 0.956, 23.246], [5.518, 6.201, 23.627], [7.442, 7.552, 14.829], [0.221, 4.458, 21.655], [5.081, 0.705, 19.652], [8.836, 7.986, 18.108], [8.51, 1.21, 18.312], [0.274, 2.708, 23.612], [4.819, 9.295, 16.937], [5.952, 0.405, 17.743], [4.22, 4.456, 23.249], [5.516, 9.705, 23.618], [1.318, 0.55, 16.283], [9.361, 6.226, 19.955], [2.755, 0.956, 21.85], [1.144, 1.277, 18.074], [4.22, 7.955, 23.249], [1.625, 3.112, 20.023], [3.046, 1.568, 14.057], [10.274, 1.139, 19.449], [2.751, 4.461, 21.853], [0.273, 6.206, 23.613], [7.755, 9.768, 18.432], [0.226, 0.962, 21.655], [4.221, 0.955, 23.247], [4.069, 9.496, 19.069], [9.347, 7.164, 15.672], [8.004, 0.955, 21.86], [5.378, 6.156, 17.654], [3.074, 2.708, 23.663], [3.074, 6.209, 23.668], [10.31, 8.429, 16.575], [7.268, 4.185, 14.901], [1.544, 4.609, 17.901], [0.362, 5.534, 16.295], [2.029, 5.683, 12.478], [8.275, 6.242, 18.408], [4.351, 4.328, 17.238], [8.152, 8.404, 13.193], [10.019, 10.044, 12.384], [2.248, 2.609, 12.847], [9.604, 1.247, 12.069], [2.564, 8.092, 13.01], [4.034, 2.224, 18.83], [0.134, 7.643, 13.15], [6.106, 8.826, 15.453], [4.899, 2.18, 16.748], [6.819, 5.231, 18.826], [6.775, 5.906, 16.091], [10.032, 10.149, 16.849], [4.007, 6.005, 19.276]]}, "structure_after_r2SCAN": {"cell_angstrom": [10.5, 10.5, 29.0], "elements": "O Si Si O O Si Si O O Si O O O O O O Si Si O O O O O Si O O O O O Si O O Si Si Si O O O O O Si O Si O O Si O Si O O O O O O Si Si Si O Si O Si O O O O O Si Si Si O O O O O O O Hf O O Hf Hf O Hf O Hf O O Hf O O O Hf O O Hf O Hf O O Hf O O O O Hf O O O Hf Hf O O O Hf O Hf O Hf O O O Hf O Hf O Hf O O O Hf O O Hf O O Hf O Hf O O O Hf O O Ga Yb O Yb Yb Ga O O O Ga Ga O O O O Yb O O O O", "tags": "01110110100100100000110011110000010110001101001101000110001101001101100012212112121121211212222111121122221221122221211121122112121112212211212211111111111111111111", "positions_angstrom": [[3.617, 1.126, 7.453], [10.262, 3.197, 14.197], [4.511, 0.961, 13.681], [8.723, 1.349, 10.479], [2.63, 7.328, 5.627], [5.673, 5.752, 12.385], [1.712, 0.823, 10.604], [6.095, 4.151, 5.864], [4.162, 6.058, 12.742], [1.507, 3.139, 6.25], [9.418, 0.23, 6.081], [1.388, 8.005, 9.789], [2.141, 4.634, 6.011], [0.182, 6.115, 6.073], [5.843, 2.996, 10.304], [10.441, 2.784, 5.917], [6.279, 2.517, 6.054], [1.749, 6.162, 6.403], [7.219, 9.412, 6.932], [8.988, 1.961, 8.004], [2.436, 10.126, 11.382], [9.117, 2.519, 13.276], [2.459, 2.173, 5.353], [8.832, 9.543, 7.033], [5.546, 1.515, 14.753], [4.421, 8.483, 11.06], [6.859, 6.125, 13.418], [1.239, 9.093, 15.158], [9.32, 8.074, 6.637], [2.61, 7.685, 8.722], [4.846, 8.746, 6.394], [6.202, 2.205, 7.653], [6.778, 5.261, 6.854], [9.453, 8.534, 12.294], [9.443, 6.507, 7.009], [0.602, 0.735, 9.474], [4.965, 1.56, 12.23], [1.699, 2.822, 7.844], [9.465, 6.393, 8.64], [7.808, 2.2, 5.602], [1.351, 7.912, 14.068], [5.952, 6.343, 10.862], [3.26, 8.761, 6.17], [1.026, 3.947, 13.396], [5.09, 1.649, 5.337], [9.194, 1.832, 6.379], [2.939, 1.639, 9.949], [3.456, 9.149, 12.16], [9.324, 9.931, 8.532], [0.726, 5.788, 10.838], [3.969, 6.852, 9.036], [2.619, 8.9, 7.648], [6.53, 4.688, 8.354], [0.547, 2.128, 15.119], [4.982, 3.056, 11.667], [3.077, 2.262, 8.48], [6.088, 8.315, 7.3], [6.265, 6.781, 6.809], [0.018, 6.938, 9.941], [0.99, 1.742, 11.766], [3.602, 1.123, 5.823], [3.419, 3.632, 11.813], [8.343, 5.433, 6.51], [1.749, 6.509, 8.01], [4.296, 9.881, 13.339], [9.451, 7.833, 10.825], [5.746, 3.326, 8.731], [9.496, 0.908, 9.153], [5.151, 7.476, 10.014], [5.972, 8.356, 8.932], [3.092, 10.142, 5.32], [4.138, 3.494, 8.581], [9.587, 10.168, 19.546], [0.21, 8.112, 21.526], [0.258, 9.863, 23.48], [6.842, 10.101, 19.883], [1.624, 9.862, 22.005], [5.888, 4.08, 12.602], [6.547, 2.558, 19.749], [6.873, 2.855, 22.024], [10.354, 8.263, 19.525], [5.462, 1.11, 21.535], [7.688, 3.435, 18.437], [9.361, 3.305, 19.633], [9.465, 4.606, 23.116], [3.42, 0.206, 16.389], [8.317, 9.859, 23.546], [0.022, 4.92, 19.436], [6.215, 7.788, 17.921], [7.984, 4.605, 21.737], [1.394, 6.512, 19.925], [6.873, 6.356, 22.024], [3.06, 9.86, 23.54], [8.319, 6.359, 23.546], [1.624, 2.861, 22.003], [0.875, 7.692, 17.724], [2.838, 7.858, 18.962], [6.818, 3.195, 16.611], [1.578, 6.416, 14.662], [6.876, 9.857, 22.019], [1.604, 9.302, 19.797], [3.708, 7.646, 17.094], [5.503, 2.855, 23.496], [5.458, 4.604, 21.537], [1.623, 6.362, 22.005], [2.739, 8.112, 21.721], [9.42, 4.335, 15.009], [7.988, 8.107, 21.732], [9.463, 8.108, 23.115], [3.046, 4.089, 18.758], [9.178, 5.174, 17.746], [5.459, 8.101, 21.537], [8.318, 2.855, 23.549], [9.465, 1.108, 23.114], [5.504, 6.353, 23.496], [7.387, 7.57, 14.758], [0.208, 4.61, 21.524], [5.136, 0.78, 19.536], [8.819, 8.341, 17.986], [8.659, 1.556, 18.133], [0.26, 2.861, 23.481], [4.847, 9.311, 16.931], [5.996, 0.485, 17.637], [4.206, 4.609, 23.118], [5.503, 9.857, 23.487], [1.321, 0.595, 16.107], [9.221, 6.534, 19.832], [2.742, 1.109, 21.719], [1.157, 1.35, 17.866], [4.206, 8.108, 23.118], [1.423, 3.107, 19.88], [3.02, 1.584, 14.053], [10.408, 1.559, 19.356], [2.738, 4.614, 21.722], [0.259, 6.359, 23.482], [7.974, 10.23, 18.267], [0.212, 1.115, 21.524], [4.208, 1.108, 23.116], [4.151, 9.52, 18.969], [9.236, 7.244, 15.619], [7.99, 1.108, 21.729], [5.227, 6.121, 17.477], [3.061, 2.86, 23.532], [3.061, 6.362, 23.537], [10.238, 8.562, 16.456], [7.203, 4.179, 14.765], [1.354, 4.697, 17.823], [0.206, 5.633, 16.218], [2.088, 5.679, 12.438], [7.992, 6.656, 18.335], [4.141, 4.255, 17.073], [8.079, 8.468, 13.138], [10.007, 10.044, 12.345], [2.222, 2.625, 12.822], [9.571, 1.252, 12.051], [2.52, 8.05, 12.918], [3.993, 2.245, 18.763], [0.058, 7.66, 13.136], [6.178, 8.905, 15.489], [4.845, 2.186, 16.626], [6.707, 5.302, 18.676], [6.56, 5.896, 15.872], [9.937, 10.313, 16.523], [3.83, 5.966, 19.079]]}, "run_times": ["melt and quench of 2 cells with the learned potential PET-MAD, 64 runs (164 atoms): 2,583 to 5,877 s each on 4 vCPUs (AMD EPYC, Intel Xeon).", "r²SCAN relaxation in VASP, 128 runs (164 atoms): 961 to 6,635 s each on 16 vCPUs (AMD EPYC, Intel Xeon).", "HSE06 single point in VASP, 4 runs (164 atoms): 1,147 to 1,885 s each on 16 vCPUs (AMD EPYC, Intel Xeon)."]}